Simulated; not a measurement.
{"formula": "WO3", "space_group": "P-1", "property": "lattice thermal conductivity", "of": {"temperature_K": 600}, "method": {"name": "the phonons' Boltzmann equation with three-phonon, four-phonon and isotope scattering, and wave-like tunnelling between branches, on forces from r²SCAN", "program": "The DFT code, phono3py 4.13 and FourPhonon 1.3, with our own scripts for the force constants", "known_error": "In our test of r²SCAN near 300 K on 44 crystals that are bonded in three dimensions, it lay typically 13% above single crystals' measured values and 50% above polycrystals', and one in ten was off by a factor of 2."}, "notes": ["The conductivity is a mean over directions, for the perfect lattice as it is at 0 K, whether or not that survives to this temperature.", "The force constants were fitted to the forces in 142 randomly displaced supercells, with Born charges found by perturbation theory with r²SCAN.", "The strongest bonds set the cubic forces' share, which says little of a loosely held atom.", "The carriers' medians are weighted by the heat that each mode carries, and that of the free path needn't be the product of the other two. These medians follow whichever modes still carry the heat, so more scattering can raise them.", "Branches are counted from the lowest at each wavevector.", "The phonons' mesh has 175 wavevectors, and a listed mode's share of the heat is that of all its equivalent wavevectors together. The modes nearest Γ also stand for the longer waves that the mesh misses, so their shares, and those of the lowest frequencies, depend on the mesh.", "Tunnelling between branches is in the conductivity, and is left out of the shares of the heat and of the medians.", "The grains' walls are taken to scatter every phonon. The values by axis within one grain have the bulk crystal's tunnelling.", "An element's sites are numbered in the order in which the structure lists them.", "Wavevectors q are in the reciprocal axes of the conventional cell.", "The values leave out spin–orbit coupling.", "The remaining notes are on the crystal's structure and ground state.", "The gap in r²SCAN is typically 20 to 30% too narrow, by our tests."], "structure": {"cell": {"a": 7.361, "b": 7.525, "c": 7.734, "alpha": 89.02, "beta": 89.31, "gamma": 89.33}, "sites": [["W", "2i", 0.2429, 0.022, 0.284], ["W", "2i", 0.2488, 0.5244, 0.2167], ["W", "2i", 0.2514, 0.5292, 0.7192], ["W", "2i", 0.257, 0.0267, 0.7815], ["O", "2i", -0.0001, 0.9667, 0.2828], ["O", "2i", 0.0019, 0.4663, 0.7805], ["O", "2i", 0.2178, 0.5351, 0.4947], ["O", "2i", 0.2154, 0.0342, 1.0052], ["O", "2i", 0.2169, 0.2586, 0.276], ["O", "2i", 0.214, 0.7588, 0.7693], ["O", "2i", 0.2855, 0.7589, 0.2246], ["O", "2i", 0.2835, 0.2585, 0.731], ["O", "2i", 0.2823, 0.488, 0.9947], ["O", "2i", 0.2843, 0.9871, 0.5054], ["O", "2i", 0.4979, 0.4655, 0.282], ["O", "2i", 0.4996, 0.0331, 0.2153]], "relaxed_in": "r²SCAN", "starting_structure": "a measured one from the Crystallography Open Database"}, "values": {"conductivity_W_per_m_K": 3.9, "conductivity_by_axis_W_per_m_K": {"a": 4.8, "b": 3.8, "c": 3.1}, "isotopically_pure_conductivity_W_per_m_K": 3.9, "conductivity_in_100_nm_grains_W_per_m_K": 3.6, "conductivity_by_axis_within_one_100_nm_grain_W_per_m_K": {"a": 4.5, "b": 3.5, "c": 2.9}, "frequency_below_which_heat_is_carried_in_100_nm_grains_cm-1": {"50%": 88, "90%": 385}, "percent_of_heat_by_the_lowest_three_branches_in_100_nm_grains": 37, "lattice_thermal_diffusivity_mm2_per_s": 1.4, "isochoric_heat_capacity_MJ_per_m3_K": 2.79, "heat_carriers": {"median_free_path_nm": 5.9, "median_speed_km_per_s": 2.8, "median_lifetime_ps": 2.0, "percent_of_heat_capacity_that_carries_half_the_heat": 3.7}, "frequency_below_which_heat_is_carried_cm-1": {"50%": 85, "90%": 370}, "percent_of_heat_by_frequency_cm-1": {"0 to 100": 61, "100 to 200": 20, "200 to 300": 5, "300 to 400": 6, "400 to 500": 1, "500 to 600": 0, "600 to 700": 3, "over 700": 4}, "percent_of_heat_by_branch": {"1": 16, "2": 15, "3": 11, "4": 4, "5": 5, "6": 5, "7 to 96": 44}, "modes_that_carry_the_most_heat": [{"branch": 2, "at": "q = (1/7, 0, 0)", "equivalent_wavevectors": 2, "frequency_cm-1": 18, "speed_km_per_s": 2.8, "lifetime_ps": 43, "percent_of_heat": 1.8}, {"branch": 1, "at": "q = (0, 0, 1/5)", "equivalent_wavevectors": 2, "frequency_cm-1": 23, "speed_km_per_s": 2.6, "lifetime_ps": 23, "percent_of_heat": 1.2}, {"branch": 2, "at": "q = (0, 0, 1/5)", "equivalent_wavevectors": 2, "frequency_cm-1": 24, "speed_km_per_s": 2.8, "lifetime_ps": 19, "percent_of_heat": 1.1}, {"branch": 1, "at": "q = (0, 1/5, 0)", "equivalent_wavevectors": 2, "frequency_cm-1": 23, "speed_km_per_s": 2.6, "lifetime_ps": 20, "percent_of_heat": 1.1}, {"branch": 2, "at": "q = (0, 1/5, 0)", "equivalent_wavevectors": 2, "frequency_cm-1": 24, "speed_km_per_s": 2.8, "lifetime_ps": 14, "percent_of_heat": 0.9}, {"branch": 1, "at": "q = (1/7, 1/5, 0)", "equivalent_wavevectors": 2, "frequency_cm-1": 30, "speed_km_per_s": 2.7, "lifetime_ps": 19, "percent_of_heat": 0.9}, {"branch": 1, "at": "q = (1/7, 0, 1/5)", "equivalent_wavevectors": 2, "frequency_cm-1": 29, "speed_km_per_s": 2.7, "lifetime_ps": 18, "percent_of_heat": 0.8}, {"branch": 3, "at": "q = (1/7, 0, 0)", "equivalent_wavevectors": 2, "frequency_cm-1": 32, "speed_km_per_s": 5.1, "lifetime_ps": 6.1, "percent_of_heat": 0.8}], "heat_capacity_weighted_anharmonic_linewidth_percent_of_frequency": 4.0, "cubic_forces_at_classical_thermal_displacements_percent_of_harmonic": 18, "four_phonon_percent_of_heat_carrying_phonons_scattering": 13, "tunnelling_percent_of_conductivity": 26}, "ground_state": {"method": "r²SCAN", "program": "dft", "energy_above_hull_meV_per_atom": 0, "magnetic_order": "none"}, "notes_on_the_results": {"notes": ["The conductivity would be 12% higher without four-phonon scattering, and 2% lower in the relaxation-time approximation.", "Our own correction for the longest sound waves, which phono3py's mesh samples poorly, gives 6% of the conductivity.", "Tunnelling isn't calculated again for the mean values without four-phonon scattering, with one isotope of each element and in grains, but is held at 1.0 W/(m K).", "By the fitted force constants, the lowest optical mode at Γ is 54 cm⁻¹, with 61% of its kinetic energy on W (27% on W4 and 15% on W3) and 39% on O; and the lowest mode of the waves that double the cell, at q = (1/2, 0, 0), is 44 cm⁻¹, with 72% of its kinetic energy on W (24% on W4 and 23% on W3) and 28% on O.", "A separate calculation of its harmonic spectrum, by frozen waves, found no imaginary mode at its own wavevectors."]}, "run_times": {"this_property": ["Drawing of randomly displaced supercells: 6 s on 4 vCPUs (AMD EPYC).", "r²SCAN single point, 146 runs: from 12 s (96 atoms, 4 k-points) to 75 s (160 atoms, 4 k-points) on 16 vCPUs (AMD EPYC), summing to 53 min.", "r²SCAN DFPT permittivity and Born charges with their ground state (32 atoms, 36 k-points, further k-points of its own for the field's response): 7.0 min on 16 vCPUs (Intel Xeon).", "phono3py and FourPhonon, phonon Boltzmann transport with three-phonon scattering and randomly sampled four-phonon processes, after a fit of force constants to given forces (32 atoms, 175 three-phonon q-points): 28 min on 32 vCPUs (Intel Xeon).", "Together these used 31 vCPU-hours."]}}